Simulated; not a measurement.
{"series": "A molecule breaks one of a surface atom's bonds (the etchant: HF; the surface: Si(111), with one OH on each top Si atom; the site: 1; the bond: to OH; the atom's end groups: (OH); the atom's bonds to the solid: 3)", "what_changes": "the proton's relay", "about": "These values are gathered from the members' own records, and the series may have further members that aren't given here. A pair of members is compared in the methods that have both. The methods disagree on it if two put it in opposite orders, each by more than any stated margin, and it's otherwise too close to tell if one is within that margin. Signs are counted likewise. A percentage is null where the mean size is within the margin. Agreement between methods doesn't show that they're right.", "quantities": [{"quantity": "the barrier from the lowest earlier minimum on the surface to the saddle, in eV", "methods_and_checks": ["Plane-wave PAW DFT on slabs in VASP 6.6.1, with no zero-point terms. A learned potential proposed the structures, r²SCAN+rVV10 converged them, and any other method is a single point on those. Where 17 saddles from the same search were set against experiments, mostly for small molecules on silicon and metals, r²SCAN+rVV10's energy from the gas was off by 0.38 eV on average (70% of their mean size), and too low in 16. Against seven measured activation energies of eliminations from silanes, halodisilanes and germanes in the gas, r²SCAN+rVV10 with zero-point terms was off by 0.18 eV on average (8%), and missed our mark on the changes between like reactions (0.28 eV off, or about 100% of their mean size). On those molecules ωB97M-V (7%) and CCSD(T) (5%) met our marks. The highest step of one atom's removal didn't predict the measured activation energies of eight whole etches of Si and SiO₂, and missed our mark. Three of those, all by halogens or their atoms, had a stage for which no path to a stable product was found, and the other five were off by 0.8 eV on average (about 80%). These checks, and any counts of repeated searches, are from calculations in our DFT code, another code. The quickest 26 of 28 steps that were searched afresh in both codes had the same sort of outcome, though in one a search found only a part of the path. Their r²SCAN+rVV10 barriers and other energies differed by a mean 0.018 eV (under 2%), and by at most 0.05 eV but for two reaction energies (0.13 and 0.28 eV), whose searches probably found different products. The other 2 weren't compared. RPBE has no dispersion term, so can put a state that dispersion binds, as it does a large adsorbed molecule, far too high. The methods' agreement is therefore also counted without it. A value “on a cluster” is a hybrid's on the slab, corrected to the named method on a cluster that is cut from it, and so isn't independent of that hybrid's."], "members": [{"member": "HF", "note": "Its own record lists a doubt.", "r²SCAN+rVV10": 1.04, "CCSD(T) on a cluster": 1.25, "HSE06-D3(BJ)": 1.15, "rev-vdW-DF2": 1.0, "RPBE": 1.16, "ωB97M-V on a cluster": 1.09}, {"member": "H₂O", "note": "Its own record lists a doubt.", "r²SCAN+rVV10": 0.89, "CCSD(T) on a cluster": 1.06, "HSE06-D3(BJ)": 1.03, "rev-vdW-DF2": 0.87, "RPBE": 1.1, "ωB97M-V on a cluster": 0.91}], "agreement": {"margin": 0.03, "all methods but CCSD(T) on a cluster and RPBE and ωB97M-V on a cluster": {"on_each_member's_sign": {"agree": 2, "disagree": 0}, "on_each_pair's_order": {"agree": 1, "disagree": 0}}, "all methods": {"on_each_member's_sign": {"agree": 2, "disagree": 0}, "on_each_pair's_order": {"agree": 1, "disagree": 0}}, "HSE06-D3(BJ) against r²SCAN+rVV10": {"on_each_member's_sign": {"agree": 2, "disagree": 0}, "on_each_pair's_order": {"agree": 1, "disagree": 0}, "mean_difference": 0.125, "mean_absolute_difference_as_percent_of_the_mean_size": 13.0, "mean_absolute_difference_in_changes_between_members_as_percent_of_their_mean_size": 20.0}, "rev-vdW-DF2 against r²SCAN+rVV10": {"on_each_member's_sign": {"agree": 2, "disagree": 0}, "on_each_pair's_order": {"agree": 1, "disagree": 0}, "mean_difference": -0.03, "mean_absolute_difference_as_percent_of_the_mean_size": 3.1, "mean_absolute_difference_in_changes_between_members_as_percent_of_their_mean_size": 13.3}, "CCSD(T) on a cluster against r²SCAN+rVV10": {"on_each_member's_sign": {"agree": 2, "disagree": 0}, "on_each_pair's_order": {"agree": 1, "disagree": 0}, "mean_difference": 0.19, "mean_absolute_difference_as_percent_of_the_mean_size": 19.7, "mean_absolute_difference_in_changes_between_members_as_percent_of_their_mean_size": 26.7}, "RPBE against r²SCAN+rVV10": {"on_each_member's_sign": {"agree": 2, "disagree": 0}, "on_each_pair's_order": {"agree": 1, "disagree": 0}, "mean_difference": 0.165, "mean_absolute_difference_as_percent_of_the_mean_size": 17.1, "mean_absolute_difference_in_changes_between_members_as_percent_of_their_mean_size": 60.0}, "ωB97M-V on a cluster against r²SCAN+rVV10": {"on_each_member's_sign": {"agree": 2, "disagree": 0}, "on_each_pair's_order": {"agree": 1, "disagree": 0}, "mean_difference": 0.035, "mean_absolute_difference_as_percent_of_the_mean_size": 3.6, "mean_absolute_difference_in_changes_between_members_as_percent_of_their_mean_size": 20.0}}}, {"quantity": "the largest rise on the whole way from the reactants to the products, any desorption included, in eV", "methods_and_checks": ["Plane-wave PAW DFT on slabs in VASP 6.6.1, with no zero-point terms. A learned potential proposed the structures, r²SCAN+rVV10 converged them, and any other method is a single point on those. Where 17 saddles from the same search were set against experiments, mostly for small molecules on silicon and metals, r²SCAN+rVV10's energy from the gas was off by 0.38 eV on average (70% of their mean size), and too low in 16. Against seven measured activation energies of eliminations from silanes, halodisilanes and germanes in the gas, r²SCAN+rVV10 with zero-point terms was off by 0.18 eV on average (8%), and missed our mark on the changes between like reactions (0.28 eV off, or about 100% of their mean size). On those molecules ωB97M-V (7%) and CCSD(T) (5%) met our marks. The highest step of one atom's removal didn't predict the measured activation energies of eight whole etches of Si and SiO₂, and missed our mark. Three of those, all by halogens or their atoms, had a stage for which no path to a stable product was found, and the other five were off by 0.8 eV on average (about 80%). These checks, and any counts of repeated searches, are from calculations in our DFT code, another code. The quickest 26 of 28 steps that were searched afresh in both codes had the same sort of outcome, though in one a search found only a part of the path. Their r²SCAN+rVV10 barriers and other energies differed by a mean 0.018 eV (under 2%), and by at most 0.05 eV but for two reaction energies (0.13 and 0.28 eV), whose searches probably found different products. The other 2 weren't compared. RPBE has no dispersion term, so can put a state that dispersion binds, as it does a large adsorbed molecule, far too high. The methods' agreement is therefore also counted without it. A value “on a cluster” is a hybrid's on the slab, corrected to the named method on a cluster that is cut from it, and so isn't independent of that hybrid's."], "members": [{"member": "HF", "note": "Its own record lists a doubt. It includes the relay's own desorption.", "r²SCAN+rVV10": 1.44, "CCSD(T) on a cluster": 1.25, "HSE06-D3(BJ)": 1.3, "rev-vdW-DF2": 1.34, "RPBE": 1.16, "ωB97M-V on a cluster": 1.25}, {"member": "H₂O", "note": "Its own record lists a doubt. It includes the relay's own desorption.", "r²SCAN+rVV10": 1.49, "CCSD(T) on a cluster": 1.18, "HSE06-D3(BJ)": 1.37, "rev-vdW-DF2": 1.43, "RPBE": 1.1, "ωB97M-V on a cluster": 1.23}], "agreement": {"margin": 0.03, "all methods but CCSD(T) on a cluster and RPBE and ωB97M-V on a cluster": {"on_each_member's_sign": {"agree": 2, "disagree": 0}, "on_each_pair's_order": {"agree": 1, "disagree": 0}}, "all methods": {"on_each_member's_sign": {"agree": 2, "disagree": 0}, "on_each_pair's_order": {"agree": 0, "disagree": 1}}, "HSE06-D3(BJ) against r²SCAN+rVV10": {"on_each_member's_sign": {"agree": 2, "disagree": 0}, "on_each_pair's_order": {"agree": 1, "disagree": 0}, "mean_difference": -0.13, "mean_absolute_difference_as_percent_of_the_mean_size": 8.9, "mean_absolute_difference_in_changes_between_members_as_percent_of_their_mean_size": 40.0}, "rev-vdW-DF2 against r²SCAN+rVV10": {"on_each_member's_sign": {"agree": 2, "disagree": 0}, "on_each_pair's_order": {"agree": 1, "disagree": 0}, "mean_difference": -0.08, "mean_absolute_difference_as_percent_of_the_mean_size": 5.5, "mean_absolute_difference_in_changes_between_members_as_percent_of_their_mean_size": 80.0}, "CCSD(T) on a cluster against r²SCAN+rVV10": {"on_each_member's_sign": {"agree": 2, "disagree": 0}, "on_each_pair's_order": {"agree": 0, "disagree": 1}, "mean_difference": -0.25, "mean_absolute_difference_as_percent_of_the_mean_size": 17.1, "mean_absolute_difference_in_changes_between_members_as_percent_of_their_mean_size": 240.0}, "RPBE against r²SCAN+rVV10": {"on_each_member's_sign": {"agree": 2, "disagree": 0}, "on_each_pair's_order": {"agree": 0, "disagree": 1}, "mean_difference": -0.335, "mean_absolute_difference_as_percent_of_the_mean_size": 22.9, "mean_absolute_difference_in_changes_between_members_as_percent_of_their_mean_size": 220.0}, "ωB97M-V on a cluster against r²SCAN+rVV10": {"on_each_member's_sign": {"agree": 2, "disagree": 0}, "on_each_pair's_order": {"agree": 0, "disagree": 0, "too_close_to_tell": 1}, "mean_difference": -0.225, "mean_absolute_difference_as_percent_of_the_mean_size": 15.4, "mean_absolute_difference_in_changes_between_members_as_percent_of_their_mean_size": 140.0}}}, {"quantity": "the saddle's energy from the gas, in eV", "methods_and_checks": ["Plane-wave PAW DFT on slabs in VASP 6.6.1, with no zero-point terms. A learned potential proposed the structures, r²SCAN+rVV10 converged them, and any other method is a single point on those. Where 17 saddles from the same search were set against experiments, mostly for small molecules on silicon and metals, r²SCAN+rVV10's energy from the gas was off by 0.38 eV on average (70% of their mean size), and too low in 16. Against seven measured activation energies of eliminations from silanes, halodisilanes and germanes in the gas, r²SCAN+rVV10 with zero-point terms was off by 0.18 eV on average (8%), and missed our mark on the changes between like reactions (0.28 eV off, or about 100% of their mean size). On those molecules ωB97M-V (7%) and CCSD(T) (5%) met our marks. The highest step of one atom's removal didn't predict the measured activation energies of eight whole etches of Si and SiO₂, and missed our mark. Three of those, all by halogens or their atoms, had a stage for which no path to a stable product was found, and the other five were off by 0.8 eV on average (about 80%). These checks, and any counts of repeated searches, are from calculations in our DFT code, another code. The quickest 26 of 28 steps that were searched afresh in both codes had the same sort of outcome, though in one a search found only a part of the path. Their r²SCAN+rVV10 barriers and other energies differed by a mean 0.018 eV (under 2%), and by at most 0.05 eV but for two reaction energies (0.13 and 0.28 eV), whose searches probably found different products. The other 2 weren't compared. RPBE has no dispersion term, so can put a state that dispersion binds, as it does a large adsorbed molecule, far too high. The methods' agreement is therefore also counted without it. A value “on a cluster” is a hybrid's on the slab, corrected to the named method on a cluster that is cut from it, and so isn't independent of that hybrid's."], "members": [{"member": "HF", "note": "Its own record lists a doubt.", "r²SCAN+rVV10": -0.66, "CCSD(T) on a cluster": -0.18, "HSE06-D3(BJ)": -0.37, "rev-vdW-DF2": -0.61, "RPBE": 0.34, "ωB97M-V on a cluster": -0.4}, {"member": "H₂O", "note": "Its own record lists a doubt.", "r²SCAN+rVV10": -0.9, "CCSD(T) on a cluster": -0.41, "HSE06-D3(BJ)": -0.6, "rev-vdW-DF2": -0.84, "RPBE": 0.28, "ωB97M-V on a cluster": -0.62}], "agreement": {"margin": 0.03, "all methods but CCSD(T) on a cluster and RPBE and ωB97M-V on a cluster": {"on_each_member's_sign": {"agree": 2, "disagree": 0}, "on_each_pair's_order": {"agree": 1, "disagree": 0}}, "all methods": {"on_each_member's_sign": {"agree": 0, "disagree": 2}, "on_each_pair's_order": {"agree": 1, "disagree": 0}}, "HSE06-D3(BJ) against r²SCAN+rVV10": {"on_each_member's_sign": {"agree": 2, "disagree": 0}, "on_each_pair's_order": {"agree": 1, "disagree": 0}, "mean_difference": 0.295, "mean_absolute_difference_as_percent_of_the_mean_size": 37.8, "mean_absolute_difference_in_changes_between_members_as_percent_of_their_mean_size": 4.2}, "rev-vdW-DF2 against r²SCAN+rVV10": {"on_each_member's_sign": {"agree": 2, "disagree": 0}, "on_each_pair's_order": {"agree": 1, "disagree": 0}, "mean_difference": 0.055, "mean_absolute_difference_as_percent_of_the_mean_size": 7.1, "mean_absolute_difference_in_changes_between_members_as_percent_of_their_mean_size": 4.2}, "CCSD(T) on a cluster against r²SCAN+rVV10": {"on_each_member's_sign": {"agree": 2, "disagree": 0}, "on_each_pair's_order": {"agree": 1, "disagree": 0}, "mean_difference": 0.485, "mean_absolute_difference_as_percent_of_the_mean_size": 62.2, "mean_absolute_difference_in_changes_between_members_as_percent_of_their_mean_size": 4.2}, "RPBE against r²SCAN+rVV10": {"on_each_member's_sign": {"agree": 0, "disagree": 2}, "on_each_pair's_order": {"agree": 1, "disagree": 0}, "mean_difference": 1.09, "mean_absolute_difference_as_percent_of_the_mean_size": 139.7, "mean_absolute_difference_in_changes_between_members_as_percent_of_their_mean_size": 75.0}, "ωB97M-V on a cluster against r²SCAN+rVV10": {"on_each_member's_sign": {"agree": 2, "disagree": 0}, "on_each_pair's_order": {"agree": 1, "disagree": 0}, "mean_difference": 0.27, "mean_absolute_difference_as_percent_of_the_mean_size": 34.6, "mean_absolute_difference_in_changes_between_members_as_percent_of_their_mean_size": 8.3}}}, {"quantity": "the adsorption energy, in eV", "methods_and_checks": ["Plane-wave PAW DFT on slabs in VASP 6.6.1, with no zero-point terms. A learned potential proposed the structures, r²SCAN+rVV10 converged them, and any other method is a single point on those. Where 17 saddles from the same search were set against experiments, mostly for small molecules on silicon and metals, r²SCAN+rVV10's energy from the gas was off by 0.38 eV on average (70% of their mean size), and too low in 16. Against seven measured activation energies of eliminations from silanes, halodisilanes and germanes in the gas, r²SCAN+rVV10 with zero-point terms was off by 0.18 eV on average (8%), and missed our mark on the changes between like reactions (0.28 eV off, or about 100% of their mean size). On those molecules ωB97M-V (7%) and CCSD(T) (5%) met our marks. The highest step of one atom's removal didn't predict the measured activation energies of eight whole etches of Si and SiO₂, and missed our mark. Three of those, all by halogens or their atoms, had a stage for which no path to a stable product was found, and the other five were off by 0.8 eV on average (about 80%). These checks, and any counts of repeated searches, are from calculations in our DFT code, another code. The quickest 26 of 28 steps that were searched afresh in both codes had the same sort of outcome, though in one a search found only a part of the path. Their r²SCAN+rVV10 barriers and other energies differed by a mean 0.018 eV (under 2%), and by at most 0.05 eV but for two reaction energies (0.13 and 0.28 eV), whose searches probably found different products. The other 2 weren't compared. RPBE has no dispersion term, so can put a state that dispersion binds, as it does a large adsorbed molecule, far too high. The methods' agreement is therefore also counted without it. A value “on a cluster” is a hybrid's on the slab, corrected to the named method on a cluster that is cut from it, and so isn't independent of that hybrid's."], "members": [{"member": "HF", "note": "Its own record lists a doubt.", "r²SCAN+rVV10": -1.69, "CCSD(T) on a cluster": -1.43, "HSE06-D3(BJ)": -1.53, "rev-vdW-DF2": -1.61, "RPBE": -0.83, "ωB97M-V on a cluster": -1.5}, {"member": "H₂O", "note": "Its own record lists a doubt.", "r²SCAN+rVV10": -1.79, "CCSD(T) on a cluster": -1.47, "HSE06-D3(BJ)": -1.63, "rev-vdW-DF2": -1.71, "RPBE": -0.82, "ωB97M-V on a cluster": -1.52}], "agreement": {"margin": 0.03, "all methods but CCSD(T) on a cluster and RPBE and ωB97M-V on a cluster": {"on_each_member's_sign": {"agree": 2, "disagree": 0}, "on_each_pair's_order": {"agree": 1, "disagree": 0}}, "all methods": {"on_each_member's_sign": {"agree": 2, "disagree": 0}, "on_each_pair's_order": {"agree": 0, "disagree": 0, "too_close_to_tell": 1}}, "HSE06-D3(BJ) against r²SCAN+rVV10": {"on_each_member's_sign": {"agree": 2, "disagree": 0}, "on_each_pair's_order": {"agree": 1, "disagree": 0}, "mean_difference": 0.16, "mean_absolute_difference_as_percent_of_the_mean_size": 9.2, "mean_absolute_difference_in_changes_between_members_as_percent_of_their_mean_size": 0.0}, "rev-vdW-DF2 against r²SCAN+rVV10": {"on_each_member's_sign": {"agree": 2, "disagree": 0}, "on_each_pair's_order": {"agree": 1, "disagree": 0}, "mean_difference": 0.08, "mean_absolute_difference_as_percent_of_the_mean_size": 4.6, "mean_absolute_difference_in_changes_between_members_as_percent_of_their_mean_size": 0.0}, "CCSD(T) on a cluster against r²SCAN+rVV10": {"on_each_member's_sign": {"agree": 2, "disagree": 0}, "on_each_pair's_order": {"agree": 1, "disagree": 0}, "mean_difference": 0.29, "mean_absolute_difference_as_percent_of_the_mean_size": 16.7, "mean_absolute_difference_in_changes_between_members_as_percent_of_their_mean_size": 60.0}, "RPBE against r²SCAN+rVV10": {"on_each_member's_sign": {"agree": 2, "disagree": 0}, "on_each_pair's_order": {"agree": 0, "disagree": 0, "too_close_to_tell": 1}, "mean_difference": 0.915, "mean_absolute_difference_as_percent_of_the_mean_size": 52.6, "mean_absolute_difference_in_changes_between_members_as_percent_of_their_mean_size": 110.0}, "ωB97M-V on a cluster against r²SCAN+rVV10": {"on_each_member's_sign": {"agree": 2, "disagree": 0}, "on_each_pair's_order": {"agree": 0, "disagree": 0, "too_close_to_tell": 1}, "mean_difference": 0.23, "mean_absolute_difference_as_percent_of_the_mean_size": 13.2, "mean_absolute_difference_in_changes_between_members_as_percent_of_their_mean_size": 80.0}}}, {"quantity": "the reaction energy, in eV", "methods_and_checks": ["Plane-wave PAW DFT on slabs in VASP 6.6.1, with no zero-point terms. A learned potential proposed the structures, r²SCAN+rVV10 converged them, and any other method is a single point on those. Where 17 saddles from the same search were set against experiments, mostly for small molecules on silicon and metals, r²SCAN+rVV10's energy from the gas was off by 0.38 eV on average (70% of their mean size), and too low in 16. Against seven measured activation energies of eliminations from silanes, halodisilanes and germanes in the gas, r²SCAN+rVV10 with zero-point terms was off by 0.18 eV on average (8%), and missed our mark on the changes between like reactions (0.28 eV off, or about 100% of their mean size). On those molecules ωB97M-V (7%) and CCSD(T) (5%) met our marks. The highest step of one atom's removal didn't predict the measured activation energies of eight whole etches of Si and SiO₂, and missed our mark. Three of those, all by halogens or their atoms, had a stage for which no path to a stable product was found, and the other five were off by 0.8 eV on average (about 80%). These checks, and any counts of repeated searches, are from calculations in our DFT code, another code. The quickest 26 of 28 steps that were searched afresh in both codes had the same sort of outcome, though in one a search found only a part of the path. Their r²SCAN+rVV10 barriers and other energies differed by a mean 0.018 eV (under 2%), and by at most 0.05 eV but for two reaction energies (0.13 and 0.28 eV), whose searches probably found different products. The other 2 weren't compared. RPBE has no dispersion term, so can put a state that dispersion binds, as it does a large adsorbed molecule, far too high. The methods' agreement is therefore also counted without it. A value “on a cluster” is a hybrid's on the slab, corrected to the named method on a cluster that is cut from it, and so isn't independent of that hybrid's. A relay comes back unchanged, so it can't change this energy. Any differences here only show which forms of the surface and the product each case's search found."], "members": [{"member": "HF", "note": "Its own record lists a doubt.", "r²SCAN+rVV10": -0.31, "CCSD(T) on a cluster": -0.29, "HSE06-D3(BJ)": -0.27, "rev-vdW-DF2": -0.28, "RPBE": -0.37, "ωB97M-V on a cluster": -0.3}, {"member": "H₂O", "note": "Its own record lists a doubt.", "r²SCAN+rVV10": -0.31, "CCSD(T) on a cluster": -0.28, "HSE06-D3(BJ)": -0.26, "rev-vdW-DF2": -0.28, "RPBE": -0.37, "ωB97M-V on a cluster": -0.3}], "agreement": {"margin": 0.03, "all methods but CCSD(T) on a cluster and RPBE and ωB97M-V on a cluster": {"on_each_member's_sign": {"agree": 2, "disagree": 0}, "on_each_pair's_order": {"agree": 0, "disagree": 0, "too_close_to_tell": 1}}, "all methods": {"on_each_member's_sign": {"agree": 2, "disagree": 0}, "on_each_pair's_order": {"agree": 0, "disagree": 0, "too_close_to_tell": 1}}, "HSE06-D3(BJ) against r²SCAN+rVV10": {"on_each_member's_sign": {"agree": 2, "disagree": 0}, "on_each_pair's_order": {"agree": 0, "disagree": 0, "too_close_to_tell": 1}, "mean_difference": 0.045, "mean_absolute_difference_as_percent_of_the_mean_size": 14.5, "mean_absolute_difference_in_changes_between_members_as_percent_of_their_mean_size": null}, "rev-vdW-DF2 against r²SCAN+rVV10": {"on_each_member's_sign": {"agree": 2, "disagree": 0}, "on_each_pair's_order": {"agree": 0, "disagree": 0, "too_close_to_tell": 1}, "mean_difference": 0.03, "mean_absolute_difference_as_percent_of_the_mean_size": 9.7, "mean_absolute_difference_in_changes_between_members_as_percent_of_their_mean_size": null}, "CCSD(T) on a cluster against r²SCAN+rVV10": {"on_each_member's_sign": {"agree": 2, "disagree": 0}, "on_each_pair's_order": {"agree": 0, "disagree": 0, "too_close_to_tell": 1}, "mean_difference": 0.025, "mean_absolute_difference_as_percent_of_the_mean_size": 8.1, "mean_absolute_difference_in_changes_between_members_as_percent_of_their_mean_size": null}, "RPBE against r²SCAN+rVV10": {"on_each_member's_sign": {"agree": 2, "disagree": 0}, "on_each_pair's_order": {"agree": 0, "disagree": 0, "too_close_to_tell": 1}, "mean_difference": -0.06, "mean_absolute_difference_as_percent_of_the_mean_size": 19.4, "mean_absolute_difference_in_changes_between_members_as_percent_of_their_mean_size": null}, "ωB97M-V on a cluster against r²SCAN+rVV10": {"on_each_member's_sign": {"agree": 2, "disagree": 0}, "on_each_pair's_order": {"agree": 0, "disagree": 0, "too_close_to_tell": 1}, "mean_difference": 0.01, "mean_absolute_difference_as_percent_of_the_mean_size": 3.2, "mean_absolute_difference_in_changes_between_members_as_percent_of_their_mean_size": null}}}]}